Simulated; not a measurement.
{"formula": "ZnGa4As4S", "space_group": "R3m", "property": "Seebeck coefficient against doping and temperature", "of": {"carriers": "holes"}, "method": {"name": "Boltzmann equation at a constant relaxation time, on r²SCAN's bands with spin–orbit coupling", "program": "The DFT code and BoltzTraP2 26.3.1", "known_error": "In our tests on 18 doped crystals with gaps under 1 eV in r²SCAN, it missed 76 measured coefficients by 24 μV/K in the median, and nine in ten by under 100. Our checks add no k-points between the lines that a note describes, so a value can occasionally be off by several times what they show, above all where many bands cross near an edge, as in a supercell."}, "notes": ["Each mass is that of one parabolic band with as many holes and the same conductivity or Seebeck coefficient.", "While one sign of carrier conducts, the coefficient depends on how the relaxation time changes with energy, and not on its length. The second set of values has scattering in proportion to the density of states, which in doped crystals missed measurements by more, nearly always falling short, and sometimes had the wrong sign.", "Doping only moves the Fermi level in the static crystal's bands, which is crude at 10²¹ per cm³. Phonon drag and polarons are left out, and whether the crystal can be so doped or so heated isn't calculated."], "caution": "Some of these results are doubtful; see the notes after them.", "structure": {"cell": {"a": 3.977, "c": 48.6}, "sites": [["Zn", "3a", 0, 0, 0], ["Ga", "3a", 0, 0, 0.1994], ["Ga", "3a", 0, 0, 0.3978], ["Ga", "3a", 0, 0, 0.6003], ["Ga", "3a", 0, 0, 0.7985], ["As", "3a", 0, 0, 0.1486], ["As", "3a", 0, 0, 0.5496], ["As", "3a", 0, 0, 0.7477], ["As", "3a", 0, 0, 0.9505], ["S", "3a", 0, 0, 0.3501]], "relaxed_in": "r²SCAN", "starting_structure": "a calculated one, made by putting other elements into a structure from the Materials Project or the Crystallography Open Database and relaxing it with the learned potential PET-OMat"}, "values": {"net_doping_per_cm3": [1e+18, 1e+19, 1e+20, 1e+21], "seebeck_coefficient_microvolt_per_K": {"300 K": [369, 181, 71, 28], "600 K": [483, 291, 142, 56], "900 K": [550, 367, 195, 84]}, "seebeck_coefficient_with_scattering_by_density_of_states_microvolt_per_K": {"300 K": [311, 126, 22, -5], "600 K": [410, 217, 72, 1], "900 K": [357, 281, 117, 16]}, "seebeck_coefficient_by_axis_microvolt_per_K": {"a": {"300 K": [369, 181, 71, 22], "600 K": [482, 290, 141, 46], "900 K": [550, 364, 192, 74]}, "c": {"300 K": [345, 180, 115, 100], "600 K": [543, 357, 216, 154], "900 K": [529, 527, 361, 182]}}, "conductivity_over_relaxation_time_1e18_per_ohm_m_s": {"300 K": [0.08, 0.71, 3.9, 30], "600 K": [0.053, 0.5, 3.9, 30], "900 K": [0.043, 0.42, 3.8, 30]}, "conductivity_over_relaxation_time_by_axis_1e18_per_ohm_m_s": {"a": {"300 K": [0.12, 1.1, 5.8, 42], "600 K": [0.078, 0.75, 5.8, 42], "900 K": [0.064, 0.62, 5.5, 41]}, "c": {"300 K": [0.002, 0.015, 0.13, 6.8], "600 K": [0.0015, 0.014, 0.15, 7.9], "900 K": [0.0023, 0.02, 0.23, 8.8]}}, "undoped_seebeck_coefficient_microvolt_per_K": {"600 K": -575, "900 K": -419}, "undoped_seebeck_coefficient_with_scattering_by_density_of_states_microvolt_per_K": {"600 K": -784, "900 K": -522}, "undoped_seebeck_coefficient_by_axis_microvolt_per_K": {"a": {"600 K": -481, "900 K": -362}, "c": {"600 K": -859, "900 K": -616}}, "undoped_conductivity_over_relaxation_time_1e18_per_ohm_m_s": {"600 K": 0.00028, "900 K": 0.01}, "undoped_conductivity_over_relaxation_time_by_axis_1e18_per_ohm_m_s": {"a": {"600 K": 0.00031, "900 K": 0.012}, "c": {"600 K": 0.00021, "900 K": 0.007}}, "undoped_carriers_of_each_sign_per_cm3": {"600 K": 810000000000000.0, "900 K": 3.9e+16}, "fermi_level_below_the_valence_band_top_eV": {"300 K": [-0.05, 0.02, 0.13, 0.48], "600 K": [-0.17, -0.05, 0.11, 0.47], "900 K": [-0.32, -0.13, 0.07, 0.45]}, "conductivity_mass_in_electron_masses": {"300 K": [0.35, 0.4, 0.72, 0.93], "600 K": [0.54, 0.56, 0.72, 0.93], "900 K": [0.66, 0.67, 0.75, 0.94]}, "seebeck_mass_in_electron_masses": {"300 K": [0.38, 0.38, 0.53, 0.93], "600 K": [0.46, 0.47, 0.61, 0.94], "900 K": [0.57, 0.58, 0.66, 0.98]}, "highest_power_factor_over_relaxation_time_1e10_W_per_m_K2_s": {"300 K": 3.2, "600 K": null, "900 K": 21}, "doping_at_that_power_factor_per_cm3": {"300 K": 3e+20, "600 K": null, "900 K": 1e+21}, "seebeck_coefficient_at_that_power_factor_microvolt_per_K": {"300 K": 59, "600 K": null, "900 K": 84}, "with_a_coefficient_of_at_least_100_microvolt_per_K": {"highest_power_factor_over_relaxation_time_1e10_W_per_m_K2_s": {"300 K": 2.3, "600 K": 9.3, "900 K": 19}, "doping_at_that_power_factor_per_cm3": {"300 K": 1e+19, "600 K": 3e+20, "900 K": 6e+20}, "seebeck_coefficient_at_that_power_factor_microvolt_per_K": {"300 K": 170, "600 K": 100, "900 K": 101}}, "gap_of_these_bands_eV": 0.94}, "ground_state": {"method": "r²SCAN", "program": "dft", "energy_above_hull_meV_per_atom": 22, "magnetic_order": "none"}, "notes_on_the_results": {"notes": ["The undoped crystal's own electrons and holes change the coefficient by 10 μV/K or more up to 10¹⁸ per cm³ at 900 K, and the second set's often at heavier doping and lower temperature too. Those values hang on the gap, and on giving electrons and holes the same relaxation time. r²SCAN usually makes a gap too narrow. HSE06 gives these bands a gap of 1.32 eV.", "The bands have a gap of 0.94 eV, against a gap of 1.04 eV without spin–orbit coupling.", "The sums count the calculated bands' states within 1.2 eV of the band edges, with BoltzTraP2's limit on the Fermi function's argument (fd._FD_XMAX) set to 60. For the second set, our script finds the mean squared velocity at each energy in bins of 0.005 meV, on up to eight randomly shifted k-meshes.", "BoltzTraP2 interpolated the bands from 422 k-points that symmetry leaves distinct, and misses further points near the edges by about 1 meV. The crystal's lattice planes lie up to 16.2 Å apart, so each k-point near a band edge was put on a line of 16 across the zone, at right angles to those planes. As a check, the sums were repeated with lines of half as many, and with a Fourier series that is smoother from one line to the next, each time with other random shifts. That changes the given tables of Seebeck coefficients and conductivities by 3% or less, with a coefficient's size taken as at least 86 μV/K and at most 500. Any that it changes by over 5%, or doesn't give, is null, as is an axis's coefficient wherever its conductivity is. So is any mass or power factor that rests on one, or itself changes by over 10%, or whose best doping isn't settled.", "The undoped values hang on the gap, and the coefficient above all on the assumption that electrons and holes have the same relaxation time. At 600 and 900 K they hold only for a perfect crystal, since a real one's defects can outnumber so few carriers. At 300 K so few carriers cross the gap that they aren't given.", "The values without an axis are for grains of all orientations side by side. It can conduct under 5% as well along c as it does at best, so the coefficient there is of little use, and a few carriers of the other sign can set it.", "The highest power factor is sought among the dopings of 10¹⁷ to 10²¹ per cm³ that give the coefficient the carriers' own sign, and leave the Fermi level within 0.5 eV of the gap. At 900 K it is still rising at one of those limits. At 300 and 900 K its coefficient is under 100 μV/K in size, so the carriers' own conduction of heat would leave a poor thermoelectric.", "The remaining notes are on the crystal's structure and ground state.", "At its size, the gap in r²SCAN is typically 20 to 40% too narrow, by our tests, and can be under half the real one."]}, "run_times": {"this_property": ["r²SCAN+SOC single point with band energies, 4 runs (10 atoms, 49 k-points): from 18 s (bands at 16 k-points) to 45 s (bands at 78 k-points) on 16 vCPUs (AMD EPYC), summing to 1.8 min.", "r²SCAN+SOC single point with band energies, 2 runs (10 atoms, 49 k-points): 9.0 min (bands at 156 k-points) and 17 min (bands at 157 k-points) on 4 vCPUs (Intel Xeon).", "BoltzTraP2, band interpolation and Boltzmann transport, 3 runs (10 atoms, 26 bands): from 55 s to 55 s (both of those: 422 irreducible k-points) on 4 vCPUs (AMD EPYC), summing to 2.8 min.", "Together these used 2.4 vCPU-hours."]}}